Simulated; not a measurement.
{"formula": "MoO3", "space_group": "Pm-3m", "property": "spin–orbit splittings at the band edges", "method": {"name": "r²SCAN with spin–orbit coupling", "program": "dft", "known_error": "In our tests on 11 semiconductors with no atom heavier than tellurium, r²SCAN's split-off energies were typically 5% under the measured ones (in Carrier and Wei, arXiv:cond-mat/0403409), while its gaps are usually too narrow, and its spin splittings have had only one test against measurement (Sakano et al., arXiv:1205.3005)."}, "notes": ["The bands, and so the gap, were made self-consistent with spin–orbit coupling, with no atom moved.", "The crystal has an inversion, which with time reversal keeps every level twofold, so no band's spins are split."], "caution": "The crystal's structure or ground state is in some doubt; see the notes after the results.", "structure": {"cell": {"a": 3.79}, "sites": [["Mo", "1a", 0, 0, 0], ["O", "3d", 0.5, 0, 0]], "relaxed_in": "r²SCAN", "starting_structure": "a calculated one from the Alexandria database"}, "values": {"r²SCAN_gap_without_the_coupling_eV": 0.19, "r²SCAN_gap_with_the_coupling_eV": 0.12, "valence_top_at": "R", "conduction_bottom_at": "Γ", "valence_split_off_energy_eV": 0.02, "valence_spin_splitting_meV": 0, "valence_spin_splitting_coefficient_α_eV_Å": 0, "conduction_split_off_energy_eV": 0.16, "conduction_spin_splitting_meV": 0, "conduction_spin_splitting_coefficient_α_eV_Å": 0}, "measured": ["Measured on MoO3 (orthorhombic alpha-MoO3, Pnma): band gap 3.2 eV.", "Measured on MoO3 (Pnma): band gap 2.8 eV (powder, diffuse reflectance)."], "ground_state": {"method": "r²SCAN", "program": "dft", "energy_above_hull_meV_per_atom": 116, "magnetic_order": "none"}, "notes_on_the_results": {"notes": ["Without the coupling, the valence edge at R is a threefold level. With it, the edge there is fourfold, counting spins, and a twofold level lies 20 meV lower, which is the split-off energy.", "Without the coupling, the conduction edge at Γ is a threefold level. With it, the edge there is fourfold, counting spins, and a twofold level lies 159 meV higher, which is the split-off energy.", "The remaining notes are on the crystal's structure and ground state.", "The crystal lies 116 meV per atom above another structure of this formula, one from the Materials Project in space group P2_1/c.", "Another structure of this formula, a measured one (COD 9014987) in space group Pnma, lies 89 meV per atom below the crystal.", "In r²SCAN, a gap as narrow as this crystal's is often half the real one, or less."]}, "run_times": {"this_property": ["r²SCAN+SOC single point with band energies (4 atoms, 256 k-points, with a search for the band edges over many further k-points): 5 s on 4 vCPUs (AMD EPYC)."]}}